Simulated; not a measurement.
{"formula": "La5Ti5O17", "space_group": "Pnnm", "property": "band gap", "method": {"name": "HSE06, without phonons or spin–orbit coupling", "program": "dft", "known_error": "In our tests HSE06 and r²SCAN disagreed on which magnets are half-metals, as on Co₂MnSi and Co₂FeSi, and we have no test of one spin's gap against measurement."}, "notes": ["HSE06 exaggerates a metal's splitting of the spins, and can make a half-metal of one that really has no such gap, or no moments.", "The calculation keeps the crystal's symmetry, so it could miss a gap that needs orbitals or charges to order, or atoms to pair.", "The remaining notes are on the crystal's structure and ground state.", "The crystal's relaxation began in space group Pmn2_1 with 54 atoms in the primitive cell, and ended within 0.03 Å of the higher symmetry of space group Pnnm.", "Another structure of this formula, in space group P2_1/c, lies 7 meV per atom below the crystal.", "r²SCAN+U can choose the wrong magnetic order, or give one to a crystal that really has none."], "caution": "The crystal's structure or ground state is in some doubt; see the notes after the results.", "structure": {"cell": {"a": 5.519, "b": 31.308, "c": 3.958}, "sites": [["La", "2a", 0, 0, 0], ["La", "4g", 0.077, 0.2127, 0], ["La", "4g", 0.4844, 0.0926, 0], ["Ti", "2c", 0, 0.5, 0], ["Ti", "4g", 0.0393, 0.3222, 0], ["Ti", "4g", 0.4967, 0.5918, 0], ["O", "2d", 0, 0.5, 0.5], ["O", "4g", 0.0069, 0.9168, 0], ["O", "4g", 0.1802, 0.7242, 0], ["O", "4g", 0.1926, 0.3792, 0], ["O", "4g", 0.2068, 0.5511, 0], ["O", "4g", 0.2846, 0.6371, 0], ["O", "4g", 0.2943, 0.4656, 0], ["O", "4g", 0.3052, 0.2883, 0], ["O", "4g", 0.4953, 0.8282, 0]], "relaxed_in": "r²SCAN+U (U = 1.4 eV on Ti)", "starting_structure": "a calculated one from the Materials Project"}, "values": {"band_gap_eV": 0.0, "gap_of_one_spin_eV": 4.37, "sizes_of_the_largest_moments_within_atomic_spheres_μB": {"Ti": 0.23}}, "ground_state": {"method": "r²SCAN+U", "program": "dft", "energy_above_hull_meV_per_atom": 9, "band_gap_eV": 0.0, "magnetic_order": "ferromagnetic", "kind_of_order_is_decided_in_this_method": false}, "notes_on_the_results": {"notes": ["It is a half-metal in HSE06: the minority spin has a gap of 4.37 eV, with the Fermi level about 4.2 eV above the gap's lower edge.", "In r²SCAN+U it is a half-metal too.", "The remaining notes are on the crystal's structure and ground state.", "The magnetic order is undecided, since the lowest states are too close to rank with confidence.", "The ground state's Fermi level lies about 0.9 eV above a gap of about 2.6 eV, with 2 electrons between them for every 54 atoms.", "The crystal comes out as a metal with its U, which suits insulators: a U favours moments, and an order of charges or orbitals that would open a gap can be missed."]}, "run_times": {"this_property": ["HSE06 single point with band energies, 2 runs (54 atoms, 18 k-points, bands at 10 k-points, spin-polarised): 4.2 to 4.9 min each on 32 vCPUs (AMD EPYC).", "PBEsol+U single point (54 atoms, 12 k-points, spin-polarised): 90 s on 4 vCPUs (AMD EPYC).", "PBEsol+U search for the lowest filling of the orbitals, with its SCF unconverged (54 atoms, 12 k-points, spin-polarised, light settings): 11 min on 4 vCPUs (AMD EPYC).", "Together these used 5.7 vCPU-hours."]}}